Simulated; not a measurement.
{"formula": "LiPaNpO6", "space_group": "P-31c", "property": "altermagnetism and spin splitting", "method": {"name": "r²SCAN", "program": "dft", "known_error": "Its classing of a given order agreed with a second analysis for all 137 antiferromagnets in our tests, so it is as sure as the calculated order and structure."}, "notes": ["These values belong to the calculated collinear order, which may well not be the real one, and another order would have others.", "The values leave out spin–orbit coupling.", "The remaining notes are on the crystal's structure and ground state.", "Few compounds of Pa have been made, so a missing competing phase is likelier than usual.", "A partly filled 5f shell has several states in r²SCAN, and a calculation can end in one that is up to 0.1 eV per atom above the lowest, with another gap and another ranking of the magnetic orders.", "The moments on neptunium are the spins alone, without the orbital moment, which opposes the spin and is usually as large or larger. The real moments on neptunium, and their order, may be quite different, or they may vanish.", "r²SCAN puts the filled 5f levels of neptunium too high and the empty ones too low, so the real gap may be much wider than r²SCAN's, as it was by 1.5 to 2 eV in our tests of three dioxides.", "With spin–orbit coupling a gap in r²SCAN is usually too narrow, so it needn't be nearer the real one than the gap without.", "r²SCAN can choose the wrong magnetic order, or give one to a crystal that really has none."], "caution": "The crystal's structure or ground state is in some doubt; see the notes after the results.", "structure": {"cell": {"a": 5.276, "c": 9.813}, "sites": [["Li", "2c", "1/3", "2/3", 0.25], ["Pa", "2b", 0, 0, 0], ["Np", "2d", "2/3", "1/3", 0.25], ["O", "12i", 0.013, 0.3419, 0.6317]], "relaxed_in": "r²SCAN", "starting_structure": "a calculated one from the Alexandria database"}, "values": {"is_altermagnet": false, "largest_spin_moment_within_a_sphere_μB": 1.02}, "ground_state": {"method": "r²SCAN", "program": "dft", "energy_above_hull_meV_per_atom": 43, "magnetic_order": "antiferromagnetic", "kind_of_order_is_decided_in_this_method": false}, "notes_on_the_results": {"notes": ["In the calculated order, spins are parallel out to 5.28 Å, and opposed in all of the Np–Np pairs at 5.78 Å and in all at 7.82 Å. The real crystal's pattern can be another.", "It isn't an altermagnet, since an inversion takes one spin's atoms to the other's, which makes the two spins' bands the same at every k-point. None of the orders that were searched is one.", "The remaining notes are on the crystal's structure and ground state.", "The magnetic order is undecided, since the lowest states are too close to rank with confidence."]}}